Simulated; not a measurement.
{"material": "amorphous Ba₀.₈La₀.₂O₁.₁ on 4H-SiC", "family": "amorphous insulators on GaN and silicon carbide", "design": {"channel": "4H-SiC", "host": "Ba", "guest": "La", "share": 0.2, "nitrogen": 0}, "what": "one periodic stack of amorphous Ba₀.₈La₀.₂O₁.₁ and 4H-SiC(0001), with two interfaces", "formula": "Ba32La8C120H24O56Si120", "method": "Quenched from the melt with the learned potential PET-MAD, and partly relaxed in r²SCAN with the channel's inner planes held. The barriers use this stack's line-up, HSE06 edges for the channel, and dielectric-dependent PBE0 edges for the vibrating glass. The channel is two mirrored halves, whose backs are capped with hydrogen and face each other across a gap.", "check_against_measurements": {"summary": "Barriers for holes were compared with 18 photoemission values from three groups, mostly of simple oxides on GaN. A change of insulator within one group's values was 0.63 eV off, against 1.03 eV for predicting no change, but among the metal oxides alone it was hardly better than predicting no change. Barriers for electrons failed the same check (1.6 eV off, no better than no change), and oxynitrides, the interface's own dipole and the other properties are unchecked.", "properties": {"barrier for holes": {"bar": "missed, with an error in a change of 0.63 eV, where 0.5 was allowed and predicting no change gives 1.03", "least_change_taken_as_resolved": "0.65 eV"}}, "failed": {"barrier for electrons": "an error in a change of 1.63 eV, against a bar of 0.50 and 1.60 for predicting no change"}}, "known_limit": "Against 12 measured cases on GaN and SiC, ten of this method's conduction edges were within about 0.8 eV, as often high as low. MgO's was about 3 eV too low, and that of an oxide of Al and Ti 1.5 eV too high. So a change in the barrier for electrons between insulators was no better than predicting none.", "caveats": ["By our own rule, a cell is partly crystallised if its cations' strongest Bragg peak is over half a perfect crystal's. Glassy ones have 0.15 to 0.4 of it, and some lie between.", "The hybrid's gaps of these glasses can miss those of real films by about 2 eV either way. Silica's is 9.9 eV against a measured 8.9 (Afanas'ev and Stesmans, 2000), and MgO's barriers on GaN are 2.3 eV for holes and 0.1 for electrons, against a measured 1.2 and 2.8 (Supardan and colleagues, 2019)."], "quench_ps": 13.8, "partly_crystallised": false, "strongest_bragg_peak_of_the_cations": 0.282, "barriers_ev": {"electrons": 0.209, "holes": 0.859}, "r2scan_gap_at_one_k_point_ev": 1.285, "largest_force_left_ev_angstrom": 0.157, "structure_from_learned_potential": {"lattice_angstrom": [[9.228, 5.328, 0.0], [-9.228, 5.328, 0.0], [0.0, 0.0, 53.339]], "sites_fractional": [["Si", 0.9996, 0.5, 0.5047], ["Si", 0.1622, 0.8334, 0.5156], ["Si", 0.0041, 0.0043, 0.5149], ["Si", 0.1653, 0.3426, 0.5136], ["Si", 0.3377, 0.6722, 0.5148], ["Si", 0.3337, 0.1734, 0.5163], ["Si", 0.5015, 0.5028, 0.508], ["Si", 0.6669, 0.8358, 0.5157], ["Si", 0.5001, 0.0016, 0.5164], ["Si", 0.6705, 0.3318, 0.515], ["Si", 0.833, 0.6678, 0.5163], ["Si", 0.8346, 0.1672, 0.5147], ["C", 0.1681, 0.6685, 0.5021], ["C", 0.3318, 0.0025, 0.504], ["C", 0.1693, 0.1742, 0.5027], ["C", 0.3355, 0.5049, 0.5016], ["C", 0.5016, 0.8371, 0.5027], ["C", 0.5034, 0.3347, 0.5027], ["C", 0.6694, 0.67, 0.5023], ["C", 0.8345, 0.0008, 0.5028], ["C", 0.6665, 0.166, 0.5026], ["C", 0.8323, 0.5018, 0.5022], ["C", 0.9978, 0.833, 0.5028], ["C", 0.9972, 0.3321, 0.5002], ["Si", 0.1682, 0.6686, 0.466], ["Si", 0.3328, 0.0007, 0.4678], ["Si", 0.1671, 0.1674, 0.4672], ["Si", 0.3339, 0.5009, 0.466], ["Si", 0.5009, 0.8348, 0.4673], ["Si", 0.5, 0.3322, 0.4665], ["Si", 0.6679, 0.6685, 0.4665], ["Si", 0.833, 0.9999, 0.4673], ["Si", 0.666, 0.1655, 0.4672], ["Si", 0.8321, 0.5004, 0.466], ["Si", 0.9995, 0.8336, 0.4673], ["Si", 0.9989, 0.3313, 0.4653], ["C", 0.1667, 0.5, 0.4549], ["C", 0.3333, 0.8333, 0.4549], ["C", 0.1667, 1.0, 0.4549], ["C", 0.3333, 0.3333, 0.4549], ["C", 0.5, 0.6667, 0.4549], ["C", 0.5, 0.1667, 0.4549], ["C", 0.6667, 0.5, 0.4549], ["C", 0.8333, 0.8333, 0.4549], ["C", 0.6667, 1.0, 0.4549], ["C", 0.8333, 0.3333, 0.4549], ["C", 0.0, 0.6667, 0.4549], ["C", 0.0, 0.1667, 0.4549], ["Si", 0.1667, 0.5, 0.4194], ["Si", 0.3333, 0.8333, 0.4194], ["Si", 0.1667, 1.0, 0.4194], ["Si", 0.3333, 0.3333, 0.4194], ["Si", 0.5, 0.6667, 0.4194], ["Si", 0.5, 0.1667, 0.4194], ["Si", 0.6667, 0.5, 0.4194], ["Si", 0.8333, 0.8333, 0.4194], ["Si", 0.6667, 1.0, 0.4194], ["Si", 0.8333, 0.3333, 0.4194], ["Si", 0.0, 0.6667, 0.4194], ["Si", 0.0, 0.1667, 0.4194], ["C", 0.1667, 0.6667, 0.4075], ["C", 0.3333, 0.0, 0.4075], ["C", 0.1667, 0.1667, 0.4075], ["C", 0.3333, 0.5, 0.4075], ["C", 0.5, 0.8333, 0.4075], ["C", 0.5, 0.3333, 0.4075], ["C", 0.6667, 0.6667, 0.4075], ["C", 0.8333, 0.0, 0.4075], ["C", 0.6667, 0.1667, 0.4075], ["C", 0.8333, 0.5, 0.4075], ["C", 0.0, 0.8333, 0.4075], ["C", 0.0, 0.3333, 0.4075], ["Si", 0.1667, 0.6667, 0.3721], ["Si", 0.3333, 0.0, 0.3721], ["Si", 0.1667, 0.1667, 0.3721], ["Si", 0.3333, 0.5, 0.3721], ["Si", 0.5, 0.8333, 0.3721], ["Si", 0.5, 0.3333, 0.3721], ["Si", 0.6667, 0.6667, 0.3721], ["Si", 0.8333, 0.0, 0.3721], ["Si", 0.6667, 0.1667, 0.3721], ["Si", 0.8333, 0.5, 0.3721], ["Si", 0.0, 0.8333, 0.3721], ["Si", 0.0, 0.3333, 0.3721], ["C", 1.0, 0.5, 0.3605], ["C", 0.1667, 0.8333, 0.3605], ["C", 0.0, 0.0, 0.3605], ["C", 0.1667, 0.3333, 0.3605], ["C", 0.3333, 0.6667, 0.3605], ["C", 0.3333, 0.1667, 0.3605], ["C", 0.5, 0.5, 0.3605], ["C", 0.6667, 0.8333, 0.3605], ["C", 0.5, 1.0, 0.3605], ["C", 0.6667, 0.3333, 0.3605], ["C", 0.8333, 0.6667, 0.3605], ["C", 0.8333, 0.1667, 0.3605], ["Si", 1.0, 0.5, 0.325], ["Si", 0.1667, 0.8333, 0.325], ["Si", 0.0, 0.0, 0.325], ["Si", 0.1667, 0.3333, 0.325], ["Si", 0.3333, 0.6667, 0.325], ["Si", 0.3333, 0.1667, 0.325], ["Si", 0.5, 0.5, 0.325], ["Si", 0.6667, 0.8333, 0.325], ["Si", 0.5, 1.0, 0.325], ["Si", 0.6667, 0.3333, 0.325], ["Si", 0.8333, 0.6667, 0.325], ["Si", 0.8333, 0.1667, 0.325], ["C", 0.1667, 0.6667, 0.3131], ["C", 0.3333, 0.0, 0.3131], ["C", 0.1667, 0.1667, 0.3131], ["C", 0.3333, 0.5, 0.3131], ["C", 0.5, 0.8333, 0.3131], ["C", 0.5, 0.3333, 0.3131], ["C", 0.6667, 0.6667, 0.3131], ["C", 0.8333, 0.0, 0.3131], ["C", 0.6667, 0.1667, 0.3131], ["C", 0.8333, 0.5, 0.3131], ["C", 0.0, 0.8333, 0.3131], ["C", 0.0, 0.3333, 0.3131], ["H", 0.1667, 0.6667, 0.2931], ["H", 0.3333, 0.0, 0.2931], ["H", 0.1667, 0.1667, 0.2931], ["H", 0.3333, 0.5, 0.2931], ["H", 0.5, 0.8333, 0.2931], ["H", 0.5, 0.3333, 0.2931], ["H", 0.6667, 0.6667, 0.2931], ["H", 0.8333, 0.0, 0.2931], ["H", 0.6667, 0.1667, 0.2931], ["H", 0.8333, 0.5, 0.2931], ["H", 0.0, 0.8333, 0.2931], ["H", 0.0, 0.3333, 0.2931], ["Si", 0.0046, 0.504, 0.9994], ["Si", 0.1667, 0.8331, 0.9982], ["Si", 0.9973, 0.9986, 0.0103], ["Si", 0.1675, 0.3367, 0.0087], ["Si", 0.3367, 0.6688, 0.9982], ["Si", 0.3285, 0.1634, 0.9981], ["Si", 0.5004, 0.495, 0.9981], ["Si", 0.6693, 0.8368, 0.9988], ["Si", 0.5031, 0.0031, 0.9971], ["Si", 0.6742, 0.335, 0.9974], ["Si", 0.8284, 0.6641, 0.9987], ["Si", 0.8451, 0.1698, 0.9995], ["C", 0.1703, 0.6694, 0.0112], ["C", 0.3333, 0.0002, 0.0104], ["C", 0.1665, 0.1676, 0.0129], ["C", 0.337, 0.5015, 0.0116], ["C", 0.5019, 0.8356, 0.0106], ["C", 0.5004, 0.3291, 0.0103], ["C", 0.6641, 0.6659, 0.0109], ["C", 0.8324, 0.0008, 0.0133], ["C", 0.6733, 0.1677, 0.0101], ["C", 0.8362, 0.5024, 0.0112], ["C", 0.9991, 0.8319, 0.0117], ["C", 0.0018, 0.3376, 0.0132], ["Si", 0.168, 0.6681, 0.0466], ["Si", 0.3347, 0.0001, 0.0462], ["Si", 0.168, 0.1672, 0.049], ["Si", 0.3352, 0.5019, 0.0477], ["Si", 0.4998, 0.834, 0.0463], ["Si", 0.5012, 0.3323, 0.0461], ["Si", 0.6656, 0.6657, 0.0465], ["Si", 0.8311, 0.9996, 0.0485], ["Si", 0.6672, 0.1668, 0.0461], ["Si", 0.8331, 0.5001, 0.0466], ["Si", 0.9995, 0.8312, 0.0479], ["Si", 0.999, 0.3346, 0.0484], ["C", 0.1667, 0.5, 0.0589], ["C", 0.3333, 0.8333, 0.0589], ["C", 0.1667, 1.0, 0.0589], ["C", 0.3333, 0.3333, 0.0589], ["C", 0.5, 0.6667, 0.0589], ["C", 0.5, 0.1667, 0.0589], ["C", 0.6667, 0.5, 0.0589], ["C", 0.8333, 0.8333, 0.0589], ["C", 0.6667, 1.0, 0.0589], ["C", 0.8333, 0.3333, 0.0589], ["C", 0.0, 0.6667, 0.0589], ["C", 0.0, 0.1667, 0.0589], ["Si", 0.1667, 0.5, 0.0944], ["Si", 0.3333, 0.8333, 0.0944], ["Si", 0.1667, 1.0, 0.0944], ["Si", 0.3333, 0.3333, 0.0944], ["Si", 0.5, 0.6667, 0.0944], ["Si", 0.5, 0.1667, 0.0944], ["Si", 0.6667, 0.5, 0.0944], ["Si", 0.8333, 0.8333, 0.0944], ["Si", 0.6667, 1.0, 0.0944], ["Si", 0.8333, 0.3333, 0.0944], ["Si", 0.0, 0.6667, 0.0944], ["Si", 0.0, 0.1667, 0.0944], ["C", 0.1667, 0.6667, 0.1062], ["C", 0.3333, 0.0, 0.1062], ["C", 0.1667, 0.1667, 0.1062], ["C", 0.3333, 0.5, 0.1062], ["C", 0.5, 0.8333, 0.1062], ["C", 0.5, 0.3333, 0.1062], ["C", 0.6667, 0.6667, 0.1062], ["C", 0.8333, 0.0, 0.1062], ["C", 0.6667, 0.1667, 0.1062], ["C", 0.8333, 0.5, 0.1062], ["C", 0.0, 0.8333, 0.1062], ["C", 0.0, 0.3333, 0.1062], ["Si", 0.1667, 0.6667, 0.1416], ["Si", 0.3333, 0.0, 0.1416], ["Si", 0.1667, 0.1667, 0.1416], ["Si", 0.3333, 0.5, 0.1416], ["Si", 0.5, 0.8333, 0.1416], ["Si", 0.5, 0.3333, 0.1416], ["Si", 0.6667, 0.6667, 0.1416], ["Si", 0.8333, 0.0, 0.1416], ["Si", 0.6667, 0.1667, 0.1416], ["Si", 0.8333, 0.5, 0.1416], ["Si", 0.0, 0.8333, 0.1416], ["Si", 0.0, 0.3333, 0.1416], ["C", 1.0, 0.5, 0.1533], ["C", 0.1667, 0.8333, 0.1533], ["C", 0.0, 0.0, 0.1533], ["C", 0.1667, 0.3333, 0.1533], ["C", 0.3333, 0.6667, 0.1533], ["C", 0.3333, 0.1667, 0.1533], ["C", 0.5, 0.5, 0.1533], ["C", 0.6667, 0.8333, 0.1533], ["C", 0.5, 1.0, 0.1533], ["C", 0.6667, 0.3333, 0.1533], ["C", 0.8333, 0.6667, 0.1533], ["C", 0.8333, 0.1667, 0.1533], ["Si", 1.0, 0.5, 0.1888], ["Si", 0.1667, 0.8333, 0.1888], ["Si", 0.0, 0.0, 0.1888], ["Si", 0.1667, 0.3333, 0.1888], ["Si", 0.3333, 0.6667, 0.1888], ["Si", 0.3333, 0.1667, 0.1888], ["Si", 0.5, 0.5, 0.1888], ["Si", 0.6667, 0.8333, 0.1888], ["Si", 0.5, 1.0, 0.1888], ["Si", 0.6667, 0.3333, 0.1888], ["Si", 0.8333, 0.6667, 0.1888], ["Si", 0.8333, 0.1667, 0.1888], ["C", 0.1667, 0.6667, 0.2006], ["C", 0.3333, 0.0, 0.2006], ["C", 0.1667, 0.1667, 0.2006], ["C", 0.3333, 0.5, 0.2006], ["C", 0.5, 0.8333, 0.2006], ["C", 0.5, 0.3333, 0.2006], ["C", 0.6667, 0.6667, 0.2006], ["C", 0.8333, 0.0, 0.2006], ["C", 0.6667, 0.1667, 0.2006], ["C", 0.8333, 0.5, 0.2006], ["C", 0.0, 0.8333, 0.2006], ["C", 0.0, 0.3333, 0.2006], ["H", 0.1667, 0.6667, 0.2207], ["H", 0.3333, 0.0, 0.2207], ["H", 0.1667, 0.1667, 0.2207], ["H", 0.3333, 0.5, 0.2207], ["H", 0.5, 0.8333, 0.2207], ["H", 0.5, 0.3333, 0.2207], ["H", 0.6667, 0.6667, 0.2207], ["H", 0.8333, 0.0, 0.2207], ["H", 0.6667, 0.1667, 0.2207], ["H", 0.8333, 0.5, 0.2207], ["H", 0.0, 0.8333, 0.2207], ["H", 0.0, 0.3333, 0.2207], ["O", 0.8758, 0.8429, 0.6754], ["Ba", 0.6053, 0.6843, 0.9358], ["La", 0.4824, 0.2616, 0.7498], ["La", 0.5825, 0.4562, 0.5714], ["O", 0.3827, 0.7365, 0.8024], ["O", 0.8707, 0.8338, 0.7372], ["O", 0.3469, 0.1979, 0.5466], ["La", 0.463, 0.9205, 0.7711], ["Ba", 0.1604, 0.3803, 0.9459], ["O", 0.4032, 0.4456, 0.912], ["O", 0.7456, 0.3788, 0.9113], ["Ba", 0.7649, 0.9567, 0.7068], ["O", 0.9538, 0.183, 0.7292], ["O", 0.4698, 0.7583, 0.7411], ["O", 0.2004, 0.4941, 0.85], ["Ba", 0.3814, 0.4089, 0.633], ["Ba", 0.9881, 0.9494, 0.9516], ["O", 0.7243, 0.0073, 0.6033], ["Ba", 0.0799, 0.0597, 0.7518], ["La", 0.9275, 0.1959, 0.6292], ["O", 0.7003, 0.8671, 0.9694], ["La", 0.7063, 0.1774, 0.5766], ["O", 0.5759, 0.4266, 0.7847], ["O", 0.0552, 0.0801, 0.618], ["Ba", 0.8585, 0.8655, 0.5786], ["Ba", 0.0796, 0.5566, 0.5661], ["O", 0.5817, 0.1318, 0.7234], ["Ba", 0.4088, 0.4487, 0.699], ["O", 0.3849, 0.4576, 0.5874], ["Ba", 0.1339, 0.003, 0.6584], ["Ba", 0.8242, 0.2887, 0.749], ["O", 0.3097, 0.3276, 0.7415], ["O", 0.6808, 0.3374, 0.545], ["O", 0.4467, 0.6619, 0.6543], ["O", 0.1068, 0.5777, 0.7212], ["O", 0.2477, 0.7375, 0.6025], ["Ba", 0.1552, 0.2302, 0.5745], ["O", 0.0129, 0.4917, 0.9695], ["Ba", 0.8113, 0.4949, 0.6252], ["O", 0.1542, 0.3809, 0.542], ["O", 0.5451, 0.645, 0.8566], ["Ba", 0.4825, 0.289, 0.9369], ["La", 0.3358, 0.5694, 0.8864], ["Ba", 0.9357, 0.3612, 0.8771], ["Ba", 0.7299, 0.1187, 0.9352], ["O", 0.6943, 0.6342, 0.6057], ["O", 0.6453, 0.1282, 0.7838], ["O", 0.1374, 0.405, 0.6482], ["Ba", 0.311, 0.8423, 0.7131], ["O", 0.5049, 0.0059, 0.547], ["La", 0.9046, 0.555, 0.9374], ["O", 0.5028, 0.0075, 0.9668], ["O", 0.3394, 0.656, 0.9682], ["Ba", 0.74, 0.3618, 0.8087], ["O", 0.8524, 0.184, 0.5446], ["O", 0.8159, 0.6491, 0.5463], ["O", 0.3743, 0.2489, 0.6716], ["O", 0.6638, 0.8217, 0.5457], ["O", 0.8297, 0.6728, 0.9685], ["O", 0.4851, 0.8082, 0.9021], ["O", 0.2834, 0.1541, 0.969], ["Ba", 0.888, 0.6532, 0.7022], ["O", 0.9117, 0.356, 0.5999], ["O", 0.8056, 0.083, 0.8686], ["O", 0.9833, 0.1336, 0.9207], ["O", 0.8255, 0.4409, 0.6704], ["Ba", 0.1163, 0.6312, 0.8213], ["O", 0.9949, 0.4584, 0.7875], ["Ba", 0.6419, 0.6535, 0.7561], ["Ba", 0.2096, 0.5093, 0.7555], ["O", 0.6237, 0.4699, 0.7224], ["O", 0.3297, 0.6743, 0.5445], ["Ba", 0.4804, 0.7395, 0.582], ["Ba", 0.0004, 0.3649, 0.6893], ["Ba", 0.3092, 0.9838, 0.5769], ["O", 0.8947, 0.1755, 0.9709], ["O", 0.7976, 0.1126, 0.6659], ["Ba", 0.7156, 0.5591, 0.8776], ["O", 0.5881, 0.2951, 0.599], ["O", 0.1425, 0.8263, 0.9684], ["O", 0.8628, 0.5043, 0.8487], ["O", 0.486, 0.4835, 0.9682], ["Ba", 0.5955, 0.207, 0.6781], ["Ba", 0.3072, 0.8073, 0.9363], ["Ba", 0.4081, 0.5281, 0.8185], ["O", 0.2128, 0.8154, 0.6693], ["Ba", 0.7039, 0.8265, 0.6416], ["O", 0.8735, 0.7484, 0.9134], ["Ba", 0.9663, 0.008, 0.8841], ["Ba", 0.5726, 0.8995, 0.8568], ["O", 0.0215, 0.0115, 0.5447], ["La", 0.2409, 0.6628, 0.643], ["O", 0.1198, 0.5428, 0.9141], ["O", 0.3064, 0.0036, 0.7564], ["O", 0.1499, 0.8125, 0.5455], ["O", 0.6905, 0.3443, 0.9672]]}, "structure_after_r2scan": {"lattice_angstrom": [[9.228, 5.328, 0.0], [-9.228, 5.328, 0.0], [0.0, 0.0, 53.339]], "sites_fractional": [["Si", 0.9995, 0.4984, 0.5053], ["Si", 0.1602, 0.8307, 0.5158], ["Si", 0.0019, 0.0012, 0.5146], ["Si", 0.1652, 0.341, 0.5133], ["Si", 0.3364, 0.6706, 0.5148], ["Si", 0.332, 0.1705, 0.5164], ["Si", 0.501, 0.5011, 0.5067], ["Si", 0.6662, 0.8339, 0.5155], ["Si", 0.4985, 0.9988, 0.5161], ["Si", 0.6716, 0.329, 0.515], ["Si", 0.8304, 0.6632, 0.5155], ["Si", 0.8349, 0.1651, 0.514], ["C", 0.1675, 0.6674, 0.502], ["C", 0.3306, 0.0004, 0.5041], ["C", 0.1681, 0.172, 0.5027], ["C", 0.3353, 0.5035, 0.5015], ["C", 0.5007, 0.835, 0.5026], ["C", 0.5032, 0.3333, 0.503], ["C", 0.6678, 0.668, 0.502], ["C", 0.8336, 0.9984, 0.5024], ["C", 0.6659, 0.1634, 0.5024], ["C", 0.832, 0.499, 0.5018], ["C", 0.9965, 0.8307, 0.5027], ["C", 0.9975, 0.3315, 0.5001], ["Si", 0.1678, 0.6682, 0.4662], ["Si", 0.3321, 0.0001, 0.468], ["Si", 0.1668, 0.167, 0.4673], ["Si", 0.3336, 0.5008, 0.4659], ["Si", 0.5007, 0.8345, 0.4674], ["Si", 0.5001, 0.3319, 0.4665], ["Si", 0.6677, 0.6684, 0.4662], ["Si", 0.8326, 0.9993, 0.4673], ["Si", 0.666, 0.165, 0.4672], ["Si", 0.8326, 0.4998, 0.466], ["Si", 0.9994, 0.8331, 0.4674], ["Si", 0.9987, 0.3313, 0.4653], ["C", 0.1667, 0.5, 0.4549], ["C", 0.3333, 0.8333, 0.4549], ["C", 0.1667, 1.0, 0.4549], ["C", 0.3333, 0.3333, 0.4549], ["C", 0.5, 0.6667, 0.4549], ["C", 0.5, 0.1667, 0.4549], ["C", 0.6667, 0.5, 0.4549], ["C", 0.8333, 0.8333, 0.4549], ["C", 0.6667, 1.0, 0.4549], ["C", 0.8333, 0.3333, 0.4549], ["C", 0.0, 0.6667, 0.4549], ["C", 0.0, 0.1667, 0.4549], ["Si", 0.1667, 0.5, 0.4194], ["Si", 0.3333, 0.8333, 0.4194], ["Si", 0.1667, 1.0, 0.4194], ["Si", 0.3333, 0.3333, 0.4194], ["Si", 0.5, 0.6667, 0.4194], ["Si", 0.5, 0.1667, 0.4194], ["Si", 0.6667, 0.5, 0.4194], ["Si", 0.8333, 0.8333, 0.4194], ["Si", 0.6667, 1.0, 0.4194], ["Si", 0.8333, 0.3333, 0.4194], ["Si", 0.0, 0.6667, 0.4194], ["Si", 0.0, 0.1667, 0.4194], ["C", 0.1667, 0.6667, 0.4075], ["C", 0.3333, 0.0, 0.4075], ["C", 0.1667, 0.1667, 0.4075], ["C", 0.3333, 0.5, 0.4075], ["C", 0.5, 0.8333, 0.4075], ["C", 0.5, 0.3333, 0.4075], ["C", 0.6667, 0.6667, 0.4075], ["C", 0.8333, 0.0, 0.4075], ["C", 0.6667, 0.1667, 0.4075], ["C", 0.8333, 0.5, 0.4075], ["C", 0.0, 0.8333, 0.4075], ["C", 0.0, 0.3333, 0.4075], ["Si", 0.1667, 0.6667, 0.3721], ["Si", 0.3333, 0.0, 0.3721], ["Si", 0.1667, 0.1667, 0.3721], ["Si", 0.3333, 0.5, 0.3721], ["Si", 0.5, 0.8333, 0.3721], ["Si", 0.5, 0.3333, 0.3721], ["Si", 0.6667, 0.6667, 0.3721], ["Si", 0.8333, 0.0, 0.3721], ["Si", 0.6667, 0.1667, 0.3721], ["Si", 0.8333, 0.5, 0.3721], ["Si", 0.0, 0.8333, 0.3721], ["Si", 0.0, 0.3333, 0.3721], ["C", 1.0, 0.5, 0.3605], ["C", 0.1667, 0.8333, 0.3605], ["C", 0.0, 0.0, 0.3605], ["C", 0.1667, 0.3333, 0.3605], ["C", 0.3333, 0.6667, 0.3605], ["C", 0.3333, 0.1667, 0.3605], ["C", 0.5, 0.5, 0.3605], ["C", 0.6667, 0.8333, 0.3605], ["C", 0.5, 1.0, 0.3605], ["C", 0.6667, 0.3333, 0.3605], ["C", 0.8333, 0.6667, 0.3605], ["C", 0.8333, 0.1667, 0.3605], ["Si", 1.0, 0.5, 0.325], ["Si", 0.1667, 0.8333, 0.325], ["Si", 0.0, 0.0, 0.325], ["Si", 0.1667, 0.3333, 0.325], ["Si", 0.3333, 0.6667, 0.325], ["Si", 0.3333, 0.1667, 0.325], ["Si", 0.5, 0.5, 0.325], ["Si", 0.6667, 0.8333, 0.325], ["Si", 0.5, 1.0, 0.325], ["Si", 0.6667, 0.3333, 0.325], ["Si", 0.8333, 0.6667, 0.325], ["Si", 0.8333, 0.1667, 0.325], ["C", 0.1667, 0.6667, 0.3131], ["C", 0.3333, 0.0, 0.3131], ["C", 0.1667, 0.1667, 0.3131], ["C", 0.3333, 0.5, 0.3131], ["C", 0.5, 0.8333, 0.3131], ["C", 0.5, 0.3333, 0.3131], ["C", 0.6667, 0.6667, 0.3131], ["C", 0.8333, 0.0, 0.3131], ["C", 0.6667, 0.1667, 0.3131], ["C", 0.8333, 0.5, 0.3131], ["C", 0.0, 0.8333, 0.3131], ["C", 0.0, 0.3333, 0.3131], ["H", 0.1667, 0.6667, 0.2931], ["H", 0.3333, 0.0, 0.2931], ["H", 0.1667, 0.1667, 0.2931], ["H", 0.3333, 0.5, 0.2931], ["H", 0.5, 0.8333, 0.2931], ["H", 0.5, 0.3333, 0.2931], ["H", 0.6667, 0.6667, 0.2931], ["H", 0.8333, 0.0, 0.2931], ["H", 0.6667, 0.1667, 0.2931], ["H", 0.8333, 0.5, 0.2931], ["H", 0.0, 0.8333, 0.2931], ["H", 0.0, 0.3333, 0.2931], ["Si", 0.0026, 0.5032, 0.9993], ["Si", 0.1645, 0.8326, 0.9983], ["Si", 0.9968, 0.9982, 0.0095], ["Si", 0.1662, 0.3352, 0.0086], ["Si", 0.3348, 0.6674, 0.9982], ["Si", 0.3264, 0.162, 0.9984], ["Si", 0.4988, 0.494, 0.9982], ["Si", 0.6672, 0.8351, 0.9989], ["Si", 0.4998, 0.0006, 0.9972], ["Si", 0.672, 0.3331, 0.9975], ["Si", 0.8266, 0.6626, 0.9988], ["Si", 0.8431, 0.1679, 0.9996], ["C", 0.1688, 0.6686, 0.011], ["C", 0.3318, 0.9994, 0.0106], ["C", 0.1654, 0.1668, 0.0134], ["C", 0.3354, 0.5002, 0.0116], ["C", 0.5002, 0.8342, 0.0106], ["C", 0.4992, 0.3282, 0.0102], ["C", 0.6626, 0.6648, 0.011], ["C", 0.8314, 0.999, 0.0132], ["C", 0.671, 0.1657, 0.01], ["C", 0.8343, 0.5007, 0.0112], ["C", 0.9974, 0.831, 0.0118], ["C", 0.0005, 0.3365, 0.013], ["Si", 0.1678, 0.6681, 0.0464], ["Si", 0.3344, 0.9999, 0.0461], ["Si", 0.1677, 0.1669, 0.0492], ["Si", 0.3346, 0.5015, 0.0477], ["Si", 0.4994, 0.8335, 0.0461], ["Si", 0.501, 0.3319, 0.046], ["Si", 0.6652, 0.6653, 0.0464], ["Si", 0.831, 0.999, 0.0483], ["Si", 0.6669, 0.1663, 0.046], ["Si", 0.8328, 0.5, 0.0464], ["Si", 0.999, 0.8312, 0.0478], ["Si", 0.999, 0.3346, 0.0482], ["C", 0.1667, 0.5, 0.0589], ["C", 0.3333, 0.8333, 0.0589], ["C", 0.1667, 1.0, 0.0589], ["C", 0.3333, 0.3333, 0.0589], ["C", 0.5, 0.6667, 0.0589], ["C", 0.5, 0.1667, 0.0589], ["C", 0.6667, 0.5, 0.0589], ["C", 0.8333, 0.8333, 0.0589], ["C", 0.6667, 1.0, 0.0589], ["C", 0.8333, 0.3333, 0.0589], ["C", 0.0, 0.6667, 0.0589], ["C", 0.0, 0.1667, 0.0589], ["Si", 0.1667, 0.5, 0.0944], ["Si", 0.3333, 0.8333, 0.0944], ["Si", 0.1667, 1.0, 0.0944], ["Si", 0.3333, 0.3333, 0.0944], ["Si", 0.5, 0.6667, 0.0944], ["Si", 0.5, 0.1667, 0.0944], ["Si", 0.6667, 0.5, 0.0944], ["Si", 0.8333, 0.8333, 0.0944], ["Si", 0.6667, 1.0, 0.0944], ["Si", 0.8333, 0.3333, 0.0944], ["Si", 0.0, 0.6667, 0.0944], ["Si", 0.0, 0.1667, 0.0944], ["C", 0.1667, 0.6667, 0.1062], ["C", 0.3333, 0.0, 0.1062], ["C", 0.1667, 0.1667, 0.1062], ["C", 0.3333, 0.5, 0.1062], ["C", 0.5, 0.8333, 0.1062], ["C", 0.5, 0.3333, 0.1062], ["C", 0.6667, 0.6667, 0.1062], ["C", 0.8333, 0.0, 0.1062], ["C", 0.6667, 0.1667, 0.1062], ["C", 0.8333, 0.5, 0.1062], ["C", 0.0, 0.8333, 0.1062], ["C", 0.0, 0.3333, 0.1062], ["Si", 0.1667, 0.6667, 0.1416], ["Si", 0.3333, 0.0, 0.1416], ["Si", 0.1667, 0.1667, 0.1416], ["Si", 0.3333, 0.5, 0.1416], ["Si", 0.5, 0.8333, 0.1416], ["Si", 0.5, 0.3333, 0.1416], ["Si", 0.6667, 0.6667, 0.1416], ["Si", 0.8333, 0.0, 0.1416], ["Si", 0.6667, 0.1667, 0.1416], ["Si", 0.8333, 0.5, 0.1416], ["Si", 0.0, 0.8333, 0.1416], ["Si", 0.0, 0.3333, 0.1416], ["C", 1.0, 0.5, 0.1533], ["C", 0.1667, 0.8333, 0.1533], ["C", 0.0, 0.0, 0.1533], ["C", 0.1667, 0.3333, 0.1533], ["C", 0.3333, 0.6667, 0.1533], ["C", 0.3333, 0.1667, 0.1533], ["C", 0.5, 0.5, 0.1533], ["C", 0.6667, 0.8333, 0.1533], ["C", 0.5, 1.0, 0.1533], ["C", 0.6667, 0.3333, 0.1533], ["C", 0.8333, 0.6667, 0.1533], ["C", 0.8333, 0.1667, 0.1533], ["Si", 1.0, 0.5, 0.1888], ["Si", 0.1667, 0.8333, 0.1888], ["Si", 0.0, 0.0, 0.1888], ["Si", 0.1667, 0.3333, 0.1888], ["Si", 0.3333, 0.6667, 0.1888], ["Si", 0.3333, 0.1667, 0.1888], ["Si", 0.5, 0.5, 0.1888], ["Si", 0.6667, 0.8333, 0.1888], ["Si", 0.5, 1.0, 0.1888], ["Si", 0.6667, 0.3333, 0.1888], ["Si", 0.8333, 0.6667, 0.1888], ["Si", 0.8333, 0.1667, 0.1888], ["C", 0.1667, 0.6667, 0.2006], ["C", 0.3333, 0.0, 0.2006], ["C", 0.1667, 0.1667, 0.2006], ["C", 0.3333, 0.5, 0.2006], ["C", 0.5, 0.8333, 0.2006], ["C", 0.5, 0.3333, 0.2006], ["C", 0.6667, 0.6667, 0.2006], ["C", 0.8333, 0.0, 0.2006], ["C", 0.6667, 0.1667, 0.2006], ["C", 0.8333, 0.5, 0.2006], ["C", 0.0, 0.8333, 0.2006], ["C", 0.0, 0.3333, 0.2006], ["H", 0.1667, 0.6667, 0.2207], ["H", 0.3333, 0.0, 0.2207], ["H", 0.1667, 0.1667, 0.2207], ["H", 0.3333, 0.5, 0.2207], ["H", 0.5, 0.8333, 0.2207], ["H", 0.5, 0.3333, 0.2207], ["H", 0.6667, 0.6667, 0.2207], ["H", 0.8333, 0.0, 0.2207], ["H", 0.6667, 0.1667, 0.2207], ["H", 0.8333, 0.5, 0.2207], ["H", 0.0, 0.8333, 0.2207], ["H", 0.0, 0.3333, 0.2207], ["O", 0.8544, 0.7716, 0.6742], ["Ba", 0.5869, 0.6793, 0.9358], ["La", 0.4126, 0.2108, 0.7556], ["La", 0.5782, 0.4276, 0.5732], ["O", 0.3633, 0.7503, 0.8131], ["O", 0.8098, 0.7777, 0.7368], ["O", 0.3446, 0.1941, 0.5466], ["La", 0.3999, 0.8863, 0.777], ["Ba", 0.1479, 0.371, 0.946], ["O", 0.3886, 0.4347, 0.9125], ["O", 0.7294, 0.3697, 0.9118], ["Ba", 0.7283, 0.8932, 0.7033], ["O", 0.8765, 0.1187, 0.7294], ["O", 0.3794, 0.698, 0.7489], ["O", 0.163, 0.461, 0.8512], ["Ba", 0.3398, 0.3521, 0.634], ["Ba", 0.9738, 0.9407, 0.951], ["O", 0.734, 0.9761, 0.6014], ["Ba", 0.0081, 0.0058, 0.7546], ["La", 0.9221, 0.1581, 0.6282], ["O", 0.6966, 0.8644, 0.9692], ["La", 0.7045, 0.1491, 0.5753], ["O", 0.5031, 0.4001, 0.7886], ["O", 0.0854, 0.0777, 0.6182], ["Ba", 0.862, 0.8376, 0.577], ["Ba", 0.0756, 0.5511, 0.5674], ["O", 0.4923, 0.0686, 0.727], ["Ba", 0.3486, 0.3816, 0.7011], ["O", 0.3853, 0.4432, 0.5886], ["Ba", 0.1106, 0.9456, 0.6579], ["Ba", 0.7464, 0.2347, 0.746], ["O", 0.2322, 0.2583, 0.7423], ["O", 0.6841, 0.3281, 0.545], ["O", 0.4408, 0.6131, 0.6541], ["O", 0.0351, 0.52, 0.7204], ["O", 0.2478, 0.7217, 0.6035], ["Ba", 0.1426, 0.2213, 0.5735], ["O", 0.0094, 0.4913, 0.9694], ["Ba", 0.7839, 0.4301, 0.6286], ["O", 0.1583, 0.382, 0.5418], ["O", 0.5142, 0.6217, 0.8573], ["Ba", 0.4738, 0.2844, 0.9378], ["La", 0.3103, 0.5499, 0.8866], ["Ba", 0.9073, 0.3353, 0.8771], ["Ba", 0.7197, 0.1157, 0.9367], ["O", 0.7167, 0.598, 0.605], ["O", 0.5674, 0.1213, 0.7828], ["O", 0.1132, 0.3855, 0.6494], ["Ba", 0.2462, 0.7951, 0.7188], ["O", 0.5013, 0.0001, 0.5466], ["La", 0.8923, 0.5468, 0.9374], ["O", 0.4954, 0.0028, 0.9669], ["O", 0.338, 0.6531, 0.9681], ["Ba", 0.6956, 0.3506, 0.8085], ["O", 0.8583, 0.1809, 0.5437], ["O", 0.8061, 0.6357, 0.5452], ["O", 0.3242, 0.1902, 0.6729], ["O", 0.6649, 0.8194, 0.5455], ["O", 0.8261, 0.6693, 0.9686], ["O", 0.4583, 0.7885, 0.9021], ["O", 0.2768, 0.152, 0.9695], ["Ba", 0.8192, 0.577, 0.7061], ["O", 0.9029, 0.3219, 0.5992], ["O", 0.7839, 0.0627, 0.8666], ["O", 0.9686, 0.1272, 0.9195], ["O", 0.7561, 0.3581, 0.6746], ["Ba", 0.074, 0.5967, 0.8227], ["O", 0.9409, 0.4253, 0.7876], ["Ba", 0.5752, 0.6104, 0.7574], ["Ba", 0.1324, 0.4461, 0.7555], ["O", 0.5574, 0.4167, 0.7274], ["O", 0.3264, 0.6712, 0.5445], ["Ba", 0.4754, 0.7204, 0.5817], ["Ba", 0.9509, 0.3064, 0.6892], ["Ba", 0.3082, 0.98, 0.5781], ["O", 0.8922, 0.1728, 0.971], ["O", 0.7982, 0.0523, 0.6635], ["Ba", 0.6937, 0.5468, 0.8781], ["O", 0.5674, 0.2468, 0.5982], ["O", 0.1385, 0.8272, 0.9685], ["O", 0.8345, 0.4852, 0.8489], ["O", 0.4837, 0.4811, 0.9683], ["Ba", 0.5164, 0.1204, 0.6803], ["Ba", 0.295, 0.798, 0.9366], ["Ba", 0.3723, 0.5118, 0.8194], ["O", 0.2619, 0.821, 0.6707], ["Ba", 0.6955, 0.7722, 0.64], ["O", 0.8573, 0.7425, 0.9133], ["Ba", 0.9431, 0.9919, 0.8832], ["Ba", 0.5405, 0.8784, 0.856], ["O", 0.0171, 0.0057, 0.5444], ["La", 0.2502, 0.6436, 0.6447], ["O", 0.1023, 0.5297, 0.9146], ["O", 0.233, 0.9546, 0.7642], ["O", 0.1448, 0.8081, 0.5458], ["O", 0.6867, 0.3389, 0.9672]]}, "definitions": "The barrier for holes is the channel's valence edge less the insulator's, and that for electrons is the insulator's conduction edge less the channel's. By our own rule, the glass's valence edge passes over one filled level for every 20 anions, which in oxides usually puts it 0.2 to 0.7 eV under the highest, and with nitrogen can put it further. Its conduction edge passes over up to as many empty levels that are spread over fewer than ten atoms.", "run_times": ["r²SCAN and HSE06 on the channel's crystal (8 atoms): 8 s on 16 vCPUs (Intel Xeon).", "melt, quench and vibrations of the glass with PET-MAD, 6 runs (84 atoms): 1,101 to 1,841 s each on 4 vCPUs (AMD EPYC).", "r²SCAN relaxation of the glass in the DFT code, 6 runs (84 atoms): 346 to 811 s each on 16 vCPUs (AMD EPYC, Intel Xeon).", "levels of the glass in the DFT code, once with HSE06 and twice with dielectric-dependent PBE0, 6 runs (84 atoms): 245 to 793 s each on 16 vCPUs (AMD EPYC, Intel Xeon).", "melt and quench of the insulator on the channel with PET-MAD, 10 runs (264 atoms): 775 to 1,111 s each on 16 vCPUs (AMD EPYC).", "r²SCAN relaxation of the stack in the DFT code, 10 runs (360 atoms): 279 to 1,041 s each on 16 vCPUs (Intel Xeon)."]}